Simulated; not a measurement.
{"formula": "VOF", "space_group": "P2_1/c", "property": "magnetic ordering temperature, exchange couplings and magnons", "method": {"name": "r²SCAN+U (U = 1 eV on V) fit to collinear orders' energies, with a classical Monte Carlo", "program": "The DFT code and UppASD 6.0.2", "known_error": "On oxides and fluorides with a U it was mostly too low, and came within a quarter of the measured ordering temperature for 7 of 9 in our first test but only 1 of 11 in a second, where it gave 0.1 to 2 times the measured one, and it was far too high for a ferromagnetic iodide."}, "notes": ["These values belong to the calculated collinear order, which may well not be the real one, and another order would have others.", "The couplings are from the energies of collinear orders, with the relaxed crystal held. 27 runs were made, in cells of up to 24 atoms. The k-meshes have 40 to 90 points.", "The model leaves out anisotropy, which can hold a collinear order against a small gain.", "The Curie–Weiss temperature is much rougher than an ordering temperature, and can have the wrong sign where couplings compete.", "A coupling's neighbours are the number of such pairs that an atom of its first site has, on average.", "With the same couplings, quantum spins S would have mean-field and Curie–Weiss temperatures (S + 1)/S times as large as these classical ones.", "With a U the couplings and magnons may still be too strong. Classical spins order too low, which can hide that in the temperature.", "The remaining notes are on the crystal's structure and ground state.", "In our tests on oxides, the gap in r²SCAN with a U missed measured ones by 0.5 eV on average, and was about as often too wide as too narrow.", "r²SCAN+U can choose the wrong magnetic order, or give one to a crystal that really has none."], "caution": "Some of these results are doubtful; see the notes after them.", "structure": {"cell": {"a": 5.058, "b": 4.881, "c": 5.046, "beta": 101.95}, "sites": [["V", "4e", 0.1953, 0.0327, 0.2941], ["O", "4e", 0.0439, 0.7472, 0.5097], ["F", "4e", 0.4524, 0.2015, 0.6342]], "relaxed_in": "r²SCAN+U (U = 1 eV on V)", "starting_structure": "a calculated one from the Alexandria database"}, "values": {"neel_temperature_K": null, "mean_field_temperature_K": null, "curie_weiss_temperature_K": -44, "model_keeps_the_order": false, "magnon_bandwidth_meV": null, "mean_spins_with_what_they_induce_μB": {"V": 2.0}, "chief_couplings": [{"pair": "V–V", "distance_Å": 3.11, "neighbours": 2, "spins": "opposed", "J_meV": -8.0}, {"pair": "V–V", "distance_Å": 3.17, "neighbours": 1, "spins": "opposed", "J_meV": 0.6}, {"pair": "V–V", "distance_Å": 3.22, "neighbours": 1, "spins": "opposed", "J_meV": 0.9}, {"pair": "V–V", "distance_Å": 3.3, "neighbours": 2, "spins": "parallel", "J_meV": 4.1}, {"pair": "V–V", "distance_Å": 3.74, "neighbours": 2, "spins": "parallel", "J_meV": -2.9}, {"pair": "V–V", "distance_Å": 5.06, "neighbours": 2, "spins": "parallel", "J_meV": 0.14}, {"pair": "V–V", "distance_Å": 5.55, "neighbours": 2, "spins": "opposed", "J_meV": 0.12}, {"pair": "V–V", "distance_Å": 5.58, "neighbours": 2, "spins": "parallel", "J_meV": 0.11}]}, "measured": ["Measured on VOF (rutile, P42/mnm): Curie-Weiss temperature -10 K."], "ground_state": {"method": "r²SCAN+U", "program": "dft", "energy_above_hull_meV_per_atom": 15, "magnetic_order": "antiferromagnetic"}, "notes_on_the_results": {"notes": ["They are fitted to E = −Σ J e·e over pairs of unit vectors, so a positive J favours parallel spins. There are 16 couplings, out to 5.7 Å, which take in those of longer bonds. Of the couplings, 8 are too small to tell from none, and taken as none. The fit misses the energies by 0.11 meV per spin, where those energies span 19 meV per spin. With only 7 of the couplings it misses by 0.19, so the others may be standing in for something else, and the results are rough.", "All of one atom's couplings add up to: V +17.2 meV. In such a sum each counts as positive where it favours this order. In the model, parallel spins lie 14 meV per spin above this order, with the structure held.", "Cooled in UppASD, the model ends in a spiral or canted state, 2.1 meV per spin below this order. That gain is 19.9% of the cooled state's energy. In that state the V–V pairs at 3.11 Å that are opposed in this order have a mean cosine of −0.75, and the V–V pairs at 3.74 Å that are parallel in this order have a mean cosine of −0.63.", "In a classical Monte Carlo (UppASD) the cooled state orders at 33 K, against 83 K in mean field. Since that state isn't the collinear order that was calculated, neither of its temperatures is given as a value.", "The remaining notes are on the crystal's structure and ground state.", "The crystal lies 15 meV per atom above another structure of this formula, one from our own calculations in space group Pmn2_1."]}, "run_times": {"this_property": ["r²SCAN+U single point, 15 runs (spin-polarised): from 12 s (12 atoms, 90 k-points) to 50 s (24 atoms, 40 k-points) on 4 vCPUs (Intel Xeon), summing to 7.9 min.", "r²SCAN+U single point, 12 runs (24 atoms, spin-polarised): from 5 s (40 k-points) to 16 s (48 k-points) on 16 vCPUs, summing to 2.4 min.", "UppASD, classical Heisenberg Monte Carlo temperature scan with the model's ground state (4 spins and 28 couplings per cell, supercells of some thousands of spins): 38 s on 16 vCPUs (AMD EPYC).", "Together these used 80 vCPU-minutes."]}}